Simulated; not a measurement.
{"formula": "Sc(TeO3)F", "space_group": "Pnna", "property": "point defect", "of": {"defect": "F vacancy"}, "method": {"name": "DD-RSH-CAM supercell at one k-point, with the atoms held where r²SCAN left them after a search in PBEsol, and corrected for its size", "program": "VASP 6.6.1, with our DFT code for the band gap and the permittivities, and pydefect 0.10.1 for the correction", "known_error": "Seven anion vacancies' levels were 0.2 eV from measured ones on average."}, "notes": ["Charges from +1 to −1 were calculated, in a supercell of 192 atoms whose images lie 11.6 Å apart. There, at one mean-value k-point, away from Γ, VASP relaxed seven defect structures with PBEsol, and then, with r²SCAN, the best at each charge that the defect held. A relaxation stops, often at its first step in the second functional, once it is predicted to gain under 4 meV more in the first or 8 meV in the second, and that gain is counted. One that runs out of steps may have up to 50 meV left. The size correction (after Kumagai and Oba) uses a static permittivity taken as 11.1 to 14.3 by axis. In our DFT code's perturbation theory with r²SCAN a polar vibration is too near zero in frequency to fix the permittivity, and that vibration is taken as real and very soft.", "In our tests on nine oxides of Zn, Cd or main-group metals, DD-RSH-CAM's gap was always wider than the measured one, by 0.7 eV on average. So this gap may be too wide, and levels may lie nearer one edge or both than is given.", "The remaining notes are on the crystal's structure and ground state.", "The gap in r²SCAN is typically 20 to 30% too narrow, by our tests."], "caution": "Some of these results are doubtful; see the notes after them.", "values": {"host_band_gap_eV": 5.94, "stable_charges": [1, -1], "further_charges_may_be_stable": true, "transition_levels": [{"charges": "+1/-1", "above_valence_band_eV": 4.43, "below_conduction_band_eV": 1.51}]}, "structure": {"cell": {"a": 5.796, "b": 22.125, "c": 5.538}, "sites": [["Sc", "4c", 0.25, 0, 0.1776], ["Sc", "4d", 0.072, 0.25, 0.25], ["Te", "8e", 0.2067, 0.6076, 0.8046], ["O", "8e", 0.0455, 0.1606, 0.3508], ["O", "8e", 0.0561, 0.5505, 0.5948], ["O", "8e", 0.1367, 0.5608, 0.0749], ["F", "8e", 0.1849, 0.7315, 0.5019]], "relaxed_in": "r²SCAN", "starting_structure": "a measured one from the Crystallography Open Database"}, "ground_state": {"method": "r²SCAN", "program": "our DFT code", "energy_above_hull_meV_per_atom": 0, "magnetic_order": "none"}, "notes_on_the_results": {"notes": ["VASP then ran DD-RSH-CAM on three of the defect's structures and on the perfect cell, with the atoms held. Those are the states that were stable in r²SCAN or might become so, and the hybrid hasn't tested any other charge. The valence-band top is the perfect cell's highest level, moved by r²SCAN's step from its k-point to the true top, and the gap of 5.9 eV is DD-RSH-CAM's by our DFT code. These values leave out spin–orbit coupling, which narrows the ground state's gap by 0.02 eV. DD-RSH-CAM's share of exact exchange falls from 100% at short range to 27% at long range, which is the inverse of the crystal's electronic permittivity, and is half way between at 0.4 Å.", "As the Fermi level rises through the gap, the defect's charge goes from +1 to −1. (+1/−1) lies 4.43 eV above the valence-band top and 1.51 eV below the conduction-band bottom. It takes more than one electron at once (negative U), and there the charge 0 lies 0.25 eV higher.", "Counting from the valence-band top, the study from r²SCAN's energies, in HSE06's gap of 4.6 eV, has (+1/−1) at 3.24 eV. That puts (+1/−1) 1.35 eV below HSE06's conduction-band bottom.", "At a charge of +1, its 2 nearest Sc (at first 2.02 to 2.07 Å away) move about 0.25 Å outwards. At a charge of −1, its 2 nearest Sc (at first 2.02 to 2.07 Å away) move about 0.15 Å outwards.", "At a charge of −1, DD-RSH-CAM leaves a force of 1.6 eV/Å, net of any in the perfect cell, on an atom, so that state might gain up to some tenths of an eV by relaxing.", "The study in r²SCAN has these doubts, which the hybrid hasn't tested. With the Fermi level at the conduction-band bottom, O on F's site and a distant vacancy of O together cost 3.6 eV less, so there this vacancy may turn into such a pair."]}, "run_times": {"this_property": ["Our DFT code, r²SCAN DFPT permittivity and Born charges with their ground state (48 atoms, 18 k-points, further k-points of its own for the field's response): 89 s on 16 vCPUs (AMD EPYC).", "Our DFT code, RPA@r²SCAN dielectric matrix at one q-point with its ground state (48 atoms, 2 k-points, 2,962 empty bands, 100 eV screening cutoff): 5.6 min on 16 vCPUs (Intel Xeon).", "Our DFT code, DD-RSH-CAM single point (48 atoms, 12 k-points): 5.6 min on 32 vCPUs (Intel Xeon).", "Our DFT code, DD-RSH-CAM's screened stand-in single point with band energies (48 atoms, 12 k-points, bands at 1 k-point): 4.8 min on 32 vCPUs (Intel Xeon).", "Our DFT code, r²SCAN single point (48 atoms, 18 k-points): 24 s on 4 vCPUs (Intel Xeon).", "Our DFT code, HSE06 single point with band energies (48 atoms, 12 k-points, bands at 1 k-point): 3.4 min on 32 vCPUs (Intel Xeon).", "Our DFT code, r²SCAN single point with band energies (48 atoms, 30 k-points, bands at 4 k-points): 24 s on 16 vCPUs (Intel Xeon).", "Our DFT code, r²SCAN DFPT Γ-point phonons, permittivity and Born charges with their ground state (48 atoms, 18 k-points, further k-points of its own for the field's response): 3.6 min on 16 vCPUs (AMD EPYC).", "pydefect, finite-size charge corrections, 8 runs: 2 to 4 s each on 4 vCPUs, summing to 25 s.", "Its runs, timed or not, include those on the perfect crystal, and the semilocal search for the defect's structures."]}}